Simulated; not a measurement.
{"formula": "Ba3EuRu2O9", "space_group": "P6_3/mmc", "property": "Bader charges", "method": {"name": "r²SCAN, with Bader's analysis of the density", "program": "our DFT code", "known_error": "In our tests on over 100 crystals, our DFT code's and VASP's mean charges of an element differed by 0.01 e in the median, and by about 0.3 e at most, in perchlorates, where our DFT code's match a calculation with all the electrons."}, "notes": ["Sites are numbered by element in the order of the structure's list, and are given only where an element's atoms differ by 0.05 e or more.", "A range is over the atoms of one site, which the magnetic order or its distortion makes unlike.", "A Bader charge is not an oxidation state: in a salt it's usually smaller, and in an alloy it also counts how the atoms share the space.", "Our own script averages the atoms' charges, and gives any maximum of the density on a bond between two like atoms of a non-metal or metalloid to those atoms.", "Electrons between the atoms, as in an electride, count as an atom's unless the density has a maximum there.", "The remaining notes are on the crystal's structure and ground state.", "r²SCAN puts Eu's filled 4f levels too high, which narrows the gap of a compound of divalent Eu or closes it, and its volume can be 5% too small. It also binds trivalent Eu too weakly, by about 0.6 eV for each Eu atom beyond its usual error, in our test against measurement.", "Without a U, r²SCAN can turn an insulating oxide or halide with moments into a metal.", "r²SCAN can give a metal moments that are too large, or that the real one lacks, and can choose the wrong order."], "caution": "The crystal's structure or ground state is in some doubt; see the notes after the results.", "structure": {"cell": {"a": 5.938, "c": 14.748}, "sites": [["Ba", "2b", 0, 0, 0.25], ["Ba", "4f", "1/3", "2/3", 0.1025], ["Eu", "2a", 0, 0, 0], ["Ru", "4f", "1/3", "2/3", 0.6619], ["O", "6h", 0.5125, 0.025, 0.25], ["O", "12k", 0.1774, 0.3548, 0.5918]], "relaxed_in": "r²SCAN", "starting_structure": "a calculated one from the Materials Project"}, "values": {"mean_charges_e": {"Ba": 1.61, "Eu": 1.94, "Ru": 1.96, "O": -1.19}, "charges_of_unlike_sites_e": {"Ru": {"from": 1.93, "to": 1.99}}, "mean_basin_volumes_Å3": {"Ba": 23.4, "Eu": 14.6, "Ru": 9.9, "O": 13.4}}, "ground_state": {"method": "r²SCAN", "program": "our DFT code", "energy_above_hull_meV_per_atom": 0, "magnetic_order": "ferrimagnetic", "kind_of_order_is_decided_in_this_method": false}, "notes_on_the_results": {"notes": ["The remaining notes are on the crystal's structure and ground state.", "Its Eu has a moment of about 6 μB, which marks it as trivalent, or nearly so. The real trivalent ion has no moment in its ground state, since its orbital moment, which is left out here, cancels its spin. r²SCAN also puts its one empty majority-spin 4f level at or just above the Fermi level, which closes any real gap or makes it far too narrow.", "The magnetic order is undecided, since the lowest states are too close to rank with confidence.", "The Ru ions lie on a symmetry axis and, by a rough count from the net moment, may have their d level partly filled, and no run started from a Jahn–Teller distortion that alternates from ion to ion. So r²SCAN could have missed a gap that needs such a distortion, or an order of the orbitals or charges.", "In its magnetic order, a distortion shifts atoms by up to 0.06 Å, which is averaged out in the structure that is given.", "The ground state leaves out spin–orbit coupling, which is strong on Ru, and can change or remove the moments, and with them the order and any gap."]}, "run_times": {"this_property": ["Our DFT code, r²SCAN single point with Bader charges (30 atoms, 243 k-points, spin-polarised): 5.3 min on 16 vCPUs (AMD EPYC)."]}}